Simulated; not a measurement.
{"formula": "SnTe", "space_group": "Fm-3m", "property": "the optical frequencies, with the atoms that move in each", "method": {"name": "lattice dynamics at Γ, starting from the crystal as relaxed in LDA", "program": "our DFT code", "run_in": "LDA", "as_run": ["Our DFT code calculated the vibrations at Γ by perturbation theory in LDA, for the relaxed crystal."], "in_general": "The harmonic frequencies at the zone centre of the primitive cell are calculated in the ground state's own method and magnetic order, for a metal or an insulator. They leave out the longitudinal shift, anharmonicity and the rest of the zone, so they can't show that a crystal is stable. Against 15 or more crystals' measurements, r²SCAN's and HSE06's highest frequency was typically 2 or 3% off, more if soft. Our DFT code gives the force constants, or VASP the forces on displaced atoms, from which our own scripts take them. The scripts impose the crystal's symmetry and the acoustic sum rule, and find the modes."}, "notes": ["Our DFT code calculated the vibrations at Γ by perturbation theory in LDA, for the relaxed crystal."], "values": {"lowest_optical_vibration_at_Γ_in_cm⁻¹": 34, "highest_vibration_at_Γ_without_the_longitudinal_shift_in_cm⁻¹": 34}, "structure": {"cell": {"a": 6.232}, "sites": [["Sn", "4a", 0, 0, 0], ["Te", "4b", 0.5, 0.5, 0.5]], "relaxed_in": "LDA", "starting_structure": "a measured one from the Crystallography Open Database"}, "notes_on_the_results": {"notes": ["Optical vibrations at Γ in cm⁻¹: 34 (×3). Its kinetic energy is 52% Sn and 48% Te.", "Each element's frequency in cm⁻¹, if one of its atoms moved in every primitive cell, all in step, with the other atoms held, as a root mean square over sites and directions: Sn 25 and Te 24. The root mean square of all the frequencies at Γ, with the three acoustic ones as zero, is 24 cm⁻¹."]}, "run_times": {"this_calculation": ["Our DFT code, LDA DFPT Γ-point phonons with their ground state (2 atoms, 15×15×15 k-mesh): 69 s on 4 vCPUs (Intel Xeon)."]}}